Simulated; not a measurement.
{"molecule": "SiH2=NH", "what": "The cross section and rate for the ionisation of silanimine by electrons, with its polarisability, in the gas", "formula": "H3NSi", "smiles": "[SiH2]=N", "about": "Each species is calculated as one molecule in vacuum, in its lowest form found. Molecules are chosen to fill series, and some have never been made.", "series": ["The ions of the imines X=NH, in the gas"], "method": {"structure": "The lowest form found of the neutral, a singlet, from starts that the learned potential OrbMol-v2 proposed. It was relaxed in ωB97X-D3(BJ), in PySCF.", "cross_section": "The binary-encounter-Bethe (BEB) model of Kim and Rudd (Phys. Rev. A 50, 3954), a formula with no fitted constant, on the binding and kinetic energies of Hartree–Fock orbitals from PySCF 2.15.1. Those are in def2-TZVP. The level with the largest share (99%) of the orbital that ωB97X-D3(BJ)'s ion lacks is moved to ωB97M-V's vertical ionisation energy, as is any that lies above that, and the others keep Hartree–Fock's energies, which are often too deep. The rates depend strongly on those levels, so they're rougher than the peak. It's the total over all the ions that a collision gives, but leaves out excitation followed by autoionisation. Orbitals of like energies are listed together. Atoms beyond Ne have that basis uncontracted, and SBKJC core potentials, after Huo and Kim (Chem. Phys. Lett. 319, 576). Ionisation from those cores is left out.", "on_G₀W₀'s_levels": "The same sum, on ωB97X-D3(BJ)'s orbitals in that basis, with their binding energies from PySCF's G₀W₀ (density-fitted, by analytic continuation), and with no level moved. Each estimates a band of the photoelectron spectrum, without spin–orbit coupling, though beyond about 20 eV a real band often breaks up into satellites. Levels that DFT puts deeper than 40 eV only keep DFT's energies, and are marked so. A level's make-up is Löwdin's, in the free atoms' orbitals.", "dipole_and_polarisability": "ωB97M-V without its VV10 term, in PySCF, with all electrons in x2c-TZVPPall and diffuse functions. The polarisability is the electronic part alone, from the dipole in small static fields."}, "checks_against_measurements": ["On 13 measured peak cross sections of main-group molecules (etchants, CO2 and halides of Si, Ga, Ge and Sn), BEB on Hartree–Fock's levels is off by a mean of 1.54 Å² (20.6%), and it misses the limits that were set beforehand (20% in values, 50% in their differences, and 85% of those with the right sign). Its mean signed error is -9.8%, and its largest is 3.71 Å². Its differences between related molecules are 38% off, and 10 of the 11 that are clearly not zero have the right sign. On those 13, BEB on G₀W₀'s levels is off by 22.7%, and misses the limits too. On 7 more (alcohols, oxides of nitrogen and C2H2), which are too few to judge, the two are off by 12.5% and 20.6%, or 16.1% and 19.5% with a rough value for SiMe4.", "The rates, and the cross sections away from the peak, aren't checked.", "On 240 measured photoelectron bands up to 20 eV, of 50 small closed-shell molecules with no metal (matched in order), G₀W₀ is off by a mean of 0.24 eV (1.6%) and at most 1.0 eV, which passes the limit of 3% that was set beforehand. On 58 measured first bands of closed shells, many with heavy atoms, G₀W₀ is off by a mean of 0.15 eV (1.3%) and at most 0.5 eV, which passes the limit of 3% that was set beforehand. Radicals' aren't checked.", "On 16 measured polarisabilities (of hydrides, halides, three metallocenes and OsO4), ωB97M-V is off by a mean of 0.31 Å³ (3.6%), which passes the limit of 6% that was set beforehand, as do its trends. Its mean signed error is -2.2%, and its largest is 0.93 Å³. Its differences between related molecules are 11% off, and 23 of the 23 that are clearly not zero have the right sign."], "vertical_ionisation_energy_eV": {"ωB97M-V": 9.88, "PBE0-D3(BJ)": 9.8, "r²SCAN-D4": 9.79, "B2GP-PLYP-D3(BJ)": 9.9, "CCSD(T)": 9.98}, "Hartree–Fock_orbitals_[binding_eV,kinetic_eV,electrons]": [[10.3, 29.8, 2], [11.0, 39.0, 2, "moved to the ionisation energy"], [14.1, 18.4, 2], [15.8, 28.9, 2], [19.2, 17.7, 2], [29.1, 47.9, 2], [422.2, 602.0, 2]], "BEB_cross_section_Å²": {"10 eV": 0.0141, "12 eV": 0.486, "15 eV": 1.27, "20 eV": 2.74, "30 eV": 4.76, "50 eV": 6.24, "70 eV": 6.44, "100 eV": 6.13, "200 eV": 4.71, "500 eV": 2.69, "1000 eV": 1.61}, "its_peak": {"eV": 67, "Å²": 6.45}, "BEB_rate_coefficient_for_Maxwellian_electrons_m³_per_s": {"kT = 2 eV": {"value": 2.2e-16, "with_the_methods'_highest_and_lowest_ionisation_energies": [2.2e-16, 2.3e-16]}, "kT = 3 eV": {"value": 1.7e-15, "with_the_methods'_highest_and_lowest_ionisation_energies": [1.7e-15, 1.7e-15]}, "kT = 5 eV": {"value": 1e-14, "with_the_methods'_highest_and_lowest_ionisation_energies": [1e-14, 1e-14]}, "kT = 10 eV": {"value": 4.9e-14, "with_the_methods'_highest_and_lowest_ionisation_energies": [4.9e-14, 4.9e-14]}}, "on_G₀W₀'s_levels": {"G₀W₀_levels_[binding_eV,kinetic_eV,electrons,make-up]": [[10.1, 40.0, 2, "78% N 2p"], [10.2, 31.0, 2, "70% N 2p, 28% Si 3p"], [13.6, 18.9, 2, "53% H 1s, 32% Si 3p"], [14.9, 29.7, 2, "43% N 2p, 30% H 1s"], [18.0, 17.4, 2, "37% H 1s, 34% Si 3s"], [25.0, 48.3, 2, "62% N 2s"], [391.0, 601.5, 2, "100% N 1s", "DFT's"]], "BEB_cross_section_Å²": {"12 eV": 0.442, "15 eV": 1.26, "20 eV": 2.84, "30 eV": 4.98, "50 eV": 6.5, "70 eV": 6.7, "100 eV": 6.37, "200 eV": 4.89, "500 eV": 2.79, "1000 eV": 1.67}, "its_peak": {"eV": 66, "Å²": 6.7}, "BEB_rate_coefficient_for_Maxwellian_electrons_m³_per_s": {"kT = 2 eV": 2.1e-16, "kT = 3 eV": 1.7e-15, "kT = 5 eV": 1e-14, "kT = 10 eV": 5.1e-14}, "agreement": "Its first level, at 10.12 eV, is 2% above ωB97M-V's vertical ionisation energy. Its peak is 4% above that on Hartree–Fock's levels, and its rate at kT = 3 eV is 1% below theirs."}, "in_ωB97M-V": {"dipole_moment_D": 2.55, "mean_polarisability_Å³": 5.67}, "atoms_in_ωB97X-D3(BJ)_Å": "Si 0.000 0.000 0.000; N 1.515 -0.474 -0.036; H -0.549 1.381 -0.020; H -1.062 -1.020 0.066; H 2.288 0.177 -0.074", "run_times": ["ωB97X-D3(BJ) relaxations of a neutral species, with its vibrations, and its single points in four functionals and with spin–orbit coupling, and its ions at that structure, its Hartree–Fock orbitals and its dipole in small fields, in PySCF (5 atoms): 73 s on 4 vCPUs (AMD EPYC).", "ωB97X-D3(BJ) single points of a neutral and its cation, with the neutral's Hartree–Fock orbitals and G0W0 levels, in PySCF (5 atoms): 15 s on 4 vCPUs (AMD EPYC)."]}